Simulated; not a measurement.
{"formula": "Sr4BiSbO", "space_group": "Cmcm", "property": "infrared spectrum", "method": {"name": "r²SCAN+rVV10, from the harmonic vibrations at Γ and the Born charges, with the response to a field in r²SCAN", "program": "dft", "known_error": "In our tests of r²SCAN on 200 measured infrared and Raman lines of 41 crystals, half of the frequencies were within 1.6% and nine in ten within 7%, soft ones worst, but no intensity was compared with a measurement."}, "notes": ["Only a few kinds of bond are examined in naming a mode's motion, so it may also stretch others.", "The lines are at their harmonic, transverse frequencies. Stability away from Γ wasn't calculated. Intensities are areas, averaged over directions and for a mole of the formula as it's written. A relative one has the largest as 100, and is null where symmetry forbids the line. Brackets give the direction of the field that is absorbed. Only the main shares of the kinetic energy are given.", "The values leave out spin–orbit coupling.", "The remaining notes are on the crystal's structure and ground state.", "Without spin–orbit coupling, the gap in r²SCAN+rVV10 of a compound of Pb, Bi or Po can be far wider than the real one, as it is in PbTe and Bi₂Te₃.", "With spin–orbit coupling a gap in r²SCAN+rVV10 is usually too narrow, so it needn't be nearer the real one than the gap without."], "caution": "Some of these results are doubtful; see the notes after them.", "values": {"infrared_active_lines": 21, "strongest_line_cm-1": 298, "its_intensity_km_per_mol": 741, "total_intensity_km_per_mol": 2930, "highest_polar_longitudinal_frequency_cm-1": 337, "lines": [{"frequency_cm-1": 29, "symmetry": "B2u (∥ b)", "relative_intensity": 44, "raman_active": false, "kinetic_energy": "Sr 59%, O 36%"}, {"frequency_cm-1": 58, "symmetry": "B1g", "relative_intensity": null, "raman_active": true, "kinetic_energy": "Bi 75%, Sr 22%"}, {"frequency_cm-1": 60, "symmetry": "B3g", "relative_intensity": null, "raman_active": true, "kinetic_energy": "Bi 73%, Sr 19%"}, {"frequency_cm-1": 61, "symmetry": "Ag", "relative_intensity": null, "raman_active": true, "kinetic_energy": "Sr 66%"}, {"frequency_cm-1": 62, "symmetry": "B1u (∥ c)", "relative_intensity": 1, "raman_active": false, "kinetic_energy": "Sr 94%"}, {"frequency_cm-1": 69, "symmetry": "Au", "relative_intensity": null, "raman_active": false, "kinetic_energy": "Sr 100%"}, {"frequency_cm-1": 74, "symmetry": "B1g", "relative_intensity": null, "raman_active": true, "kinetic_energy": "Sr 63%, Sb 36%"}, {"frequency_cm-1": 74, "symmetry": "B1u (∥ c)", "relative_intensity": 0, "raman_active": false, "kinetic_energy": "Bi 50%, Sb 29%, Sr 20%"}, {"frequency_cm-1": 74, "symmetry": "B3u (∥ a)", "relative_intensity": 0, "raman_active": false, "kinetic_energy": "Sr 56%, Bi 30%"}, {"frequency_cm-1": 76, "symmetry": "B3u (∥ a)", "relative_intensity": 3, "raman_active": false, "kinetic_energy": "Sr 61%, Bi 34%"}, {"frequency_cm-1": 77, "symmetry": "B2u (∥ b)", "relative_intensity": 4, "raman_active": false, "kinetic_energy": "Sr 42%, Bi 28%, Sb 25%"}, {"frequency_cm-1": 82, "symmetry": "B3g", "relative_intensity": null, "raman_active": true, "kinetic_energy": "Sr 45%, Sb 43%"}, {"frequency_cm-1": 83, "symmetry": "Ag", "relative_intensity": null, "raman_active": true, "kinetic_energy": "Bi 80%"}, {"frequency_cm-1": 88, "symmetry": "B1u (∥ c)", "relative_intensity": 10, "raman_active": false, "kinetic_energy": "Sr 90%"}, {"frequency_cm-1": 88, "symmetry": "B3u (∥ a)", "relative_intensity": 8, "raman_active": false, "kinetic_energy": "Sr 92%"}, {"frequency_cm-1": 94, "symmetry": "B1g", "relative_intensity": null, "raman_active": true, "kinetic_energy": "Sr 62%, Bi 24%"}, {"frequency_cm-1": 94, "symmetry": "Au", "relative_intensity": null, "raman_active": false, "kinetic_energy": "Sr 100%"}, {"frequency_cm-1": 97, "symmetry": "B1u (∥ c)", "relative_intensity": 24, "raman_active": false, "kinetic_energy": "Sr 52%, Sb 38%"}, {"frequency_cm-1": 98, "symmetry": "B3g", "relative_intensity": null, "raman_active": true, "kinetic_energy": "Sr 52%, Sb 48%"}, {"frequency_cm-1": 100, "symmetry": "B3u (∥ a)", "relative_intensity": 25, "raman_active": false, "kinetic_energy": "Sb 51%, Sr 45%"}, {"frequency_cm-1": 101, "symmetry": "B1g", "relative_intensity": null, "raman_active": true, "kinetic_energy": "Sr 53%, Sb 46%"}, {"frequency_cm-1": 104, "symmetry": "B2u (∥ b)", "relative_intensity": 7, "raman_active": false, "kinetic_energy": "Sr 64%, Bi 34%"}, {"frequency_cm-1": 104, "symmetry": "B3g", "relative_intensity": null, "raman_active": true, "kinetic_energy": "Sr 85%, Bi 15%"}, {"frequency_cm-1": 111, "symmetry": "Au", "relative_intensity": null, "raman_active": false, "kinetic_energy": "Sr 100%"}, {"frequency_cm-1": 111, "symmetry": "Ag", "relative_intensity": null, "raman_active": true, "kinetic_energy": "Sr 55%, Sb 42%"}, {"frequency_cm-1": 117, "symmetry": "Ag", "relative_intensity": null, "raman_active": true, "kinetic_energy": "Sb 49%, Sr 43%"}, {"frequency_cm-1": 124, "symmetry": "B1u (∥ c)", "relative_intensity": 0, "raman_active": false, "kinetic_energy": "Sr 90%"}, {"frequency_cm-1": 124, "symmetry": "B2u (∥ b)", "relative_intensity": 17, "raman_active": false, "kinetic_energy": "Sb 54%, Sr 41%"}, {"frequency_cm-1": 127, "symmetry": "B3u (∥ a)", "relative_intensity": 0, "raman_active": false, "kinetic_energy": "Sr 92%"}, {"frequency_cm-1": 160, "symmetry": "B3u (∥ a)", "relative_intensity": 8, "raman_active": false, "kinetic_energy": "Sr 97%"}, {"frequency_cm-1": 160, "symmetry": "B1u (∥ c)", "relative_intensity": 8, "raman_active": false, "kinetic_energy": "Sr 97%"}, {"frequency_cm-1": 171, "symmetry": "B2u (∥ b)", "relative_intensity": 0, "raman_active": false, "kinetic_energy": "Sr 97%"}, {"frequency_cm-1": 178, "symmetry": "Ag", "relative_intensity": null, "raman_active": true, "kinetic_energy": "O 76%, Sr 22%"}, {"frequency_cm-1": 218, "symmetry": "B2u (∥ b)", "relative_intensity": 13, "raman_active": false, "kinetic_energy": "Sr 80%, O 20%"}, {"frequency_cm-1": 221, "symmetry": "B2u (∥ b)", "relative_intensity": 23, "raman_active": false, "kinetic_energy": "Sr 67%, O 33%"}, {"frequency_cm-1": 298, "symmetry": "B1u (∥ c)", "relative_intensity": 100, "raman_active": false, "kinetic_energy": "O 93%", "motion": "stretches Sr–O"}, {"frequency_cm-1": 298, "symmetry": "B3u (∥ a)", "relative_intensity": 99, "raman_active": false, "kinetic_energy": "O 93%", "motion": "stretches Sr–O"}, {"frequency_cm-1": 383, "symmetry": "B1g", "relative_intensity": null, "raman_active": true, "kinetic_energy": "O 100%", "motion": "stretches Sr–O"}, {"frequency_cm-1": 384, "symmetry": "B3g", "relative_intensity": null, "raman_active": true, "kinetic_energy": "O 100%", "motion": "stretches Sr–O"}]}, "structure": {"cell": {"a": 7.036, "b": 17.355, "c": 7.04}, "sites": [["Sr", "4c", 0, 0.079, 0.25], ["Sr", "4c", 0, 0.4147, 0.25], ["Sr", "8d", 0.25, 0.25, 0], ["Bi", "4c", 0, 0.6101, 0.25], ["Sb", "4c", 0, 0.887, 0.25], ["O", "4c", 0, 0.2545, 0.25]], "relaxed_in": "r²SCAN+rVV10", "starting_structure": "a calculated one from the Alexandria database"}, "ground_state": {"method": "r²SCAN+rVV10", "program": "dft", "energy_above_hull_meV_per_atom": 1, "magnetic_order": "none"}, "notes_on_the_results": {"notes": ["By symmetry, the optical modes are 5Ag + 5B1g + 5B3g, seen in Raman spectra alone; 7B1u + 7B2u + 7B3u, seen in infrared spectra alone; and 3Au, seen in neither.", "The second strongest line, at 298 cm⁻¹, is 99% as strong as the strongest, so a small error could make them change places.", "The Born charges, as means over directions and each element's atoms, are 2.32 for Sr, −2.93 for Bi, −3.19 for Sb and −3.16 for O.", "The polar mode at 29 cm⁻¹ is so soft that a small error in the forces would move it far."]}, "run_times": {"this_property": ["r²SCAN+rVV10 finite-difference Γ-point phonons with their ground state, 2 runs (14 atoms): 3.3 min (75 k-points) and 5.0 min (200 k-points) on 16 vCPUs.", "r²SCAN DFPT permittivity and Born charges with their ground state (14 atoms, 75 k-points, 315-point k-mesh for the density and further k-points of its own for the field's response): 3.8 min on 16 vCPUs (Intel Xeon).", "Together these used 3.2 vCPU-hours."]}}